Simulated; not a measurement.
{"formula": "Hg3PuO2F6", "space_group": "Cmmm", "property": "refractive index and optical absorption", "method": {"name": "r²SCAN+rVV10 by independent particles, moved to HSE06's gap, without excitons, local fields, phonons or spin–orbit coupling", "program": "dft", "known_error": "We have no test on magnets, and in our tests on 54 other crystals with direct gaps over 1.2 eV, it missed the refractive index measured below the gap by 3% on average."}, "notes": ["Spin–orbit coupling, which is left out, splits a partly filled f shell, and may change the gap and this spectrum markedly.", "The onsets share the error of HSE06's gap. We have no test on such magnets, and in our tests on four magnetic dioxides of actinides HSE06 missed the measured gap by 0.3 eV on average.", "The remaining notes are on the crystal's structure and ground state.", "A partly filled 5f shell has several states in r²SCAN, and a calculation can end in one that is up to 0.1 eV per atom above the lowest, with another gap and another ranking of the magnetic orders.", "r²SCAN puts the filled 5f levels of plutonium too high and the empty ones too low, so the real gap may be much wider than r²SCAN's, as it was by 1.5 to 2 eV in our tests of three dioxides.", "With spin–orbit coupling a gap in r²SCAN+rVV10 is usually too narrow, so it needn't be nearer the real one than the gap without.", "r²SCAN+rVV10 can choose the wrong magnetic order, or give one to a crystal that really has none."], "caution": "Some of these results are doubtful; see the notes after them.", "values": {"refractive_index_at_long_wavelengths": 1.88, "electronic_permittivity": 3.53, "refractive_index_at_589_nm": 1.92, "refractive_index_at_589_nm_by_polarisation": {"along a": 1.96, "along b": 2.04, "along c": 1.76}, "birefringence_at_long_wavelengths": 0.251, "birefringence_at_589_nm": 0.283, "abbe_number": null, "onset_of_direct_absorption_at_1_per_μm_eV": 3.24, "onset_above_band_gap_eV": 0.74, "onset_of_direct_absorption_at_10_per_μm_eV": 5.08, "direct_absorption_at_589_nm_per_μm": 0, "efficiency_of_an_ideal_solar_cell_0.5_μm_thick_by_direct_absorption_percent": 4.6}, "structure": {"cell": {"a": 7.302, "b": 12.142, "c": 4.108}, "sites": [["Hg", "2a", 0, 0, 0], ["Hg", "4e", 0.25, 0.25, 0], ["Pu", "2c", 0.5, 0, 0.5], ["O", "4i", 0, 0.1655, 0], ["F", "4i", 0, 0.4028, 0], ["F", "8q", 0.2257, 0.3845, 0.5]], "relaxed_in": "r²SCAN+rVV10", "starting_structure": "a calculated one from the Alexandria database"}, "ground_state": {"method": "r²SCAN+rVV10", "program": "dft", "energy_above_hull_meV_per_atom": 0, "magnetic_order": "ferromagnetic", "kind_of_order_is_decided_in_this_method": false}, "notes_on_the_results": {"notes": ["Every transition is moved up by 1.32 eV, which makes the least direct gap 2.51 eV, as in HSE06. That is also its band gap.", "The transition across r²SCAN+rVV10's least direct gap, at Γ, is forbidden or nearly so: its Kane energy 2|p|²/m is under 0.01 eV. The first transition at that point whose mean Kane energy is 1 eV or more lies 2.48 eV higher.", "Direct absorption that is under 1 per μm, but can still matter in a thick piece, begins at the least direct gap of 2.51 eV.", "Some polarisation reaches 1 per μm at 2.72 eV, and at 3.53 eV all of them do, a spread of 0.81 eV. By axis, it is first reached at 3.53 eV along a, 2.72 eV along b and 3.17 eV along c. In between, the strongest absorption falls back to 0.94 per μm, at 2.92 eV.", "Up to 10 eV, the mean ε₂, smoothed by 0.1 eV, has peaks of 3.4 at 6.6 eV and 3.1 at 9.4 eV.", "The mean index rises by 0.0418 from 656 to 486 nm, for an Abbe number of 22.1, which doesn't count, since the crystal absorbs at or near those wavelengths.", "Sunlight (AM1.5G) offers 6.1 mA/cm² above the band gap of 2.51 eV, of which a film 500 nm thick on a mirror, with no reflection at its front, absorbs 2.3. With only the radiative loss of a perfect absorber with that gap, a film's efficiency would be 4.6%. That is as uncertain as the absorption near the edge.", "The shift exceeds the gap that it corrects, so the strength of the absorption near the edge is uncertain. Where that absorption is strong, the index is uncertain too, even at long wavelengths. In a magnet one shift for all transitions is crude, and those within an ion's own shell, which colour many such crystals, are missing. With Pu, spin–orbit coupling could lower the edge by anything from almost nothing to about 1.2 eV, and no value from this spectrum is corrected for that. If p, d or f levels of Hg and Pu form a band edge, spin–orbit coupling mixes them, which can brighten a weak or forbidden transition, though not one that parity forbids, and can shrink the spread between polarisations. r²SCAN+rVV10 misplaces the f levels of Pu, so the transitions from or to them are unreliable.", "The remaining notes are on the crystal's structure and ground state.", "The crystal's relaxation began in space group C2/m with 12 atoms in the primitive cell, and ended within 0.03 Å of the higher symmetry of space group Cmmm.", "The crystal's strongest bonds, judged by their lengths, formed layers before its relaxation, and now form a three-dimensional network.", "The ground state's moments on plutonium are the spins alone, without the orbital moments that spin–orbit coupling brings. The real moments on plutonium, and their order, may be quite different, or they may vanish.", "The magnetic order is undecided, since the lowest states are too close to rank with confidence."]}, "run_times": {"this_property": ["HSE06 single point with band energies, 2 runs (12 atoms, 36 k-points, bands at 10 k-points, spin-polarised): 4.2 to 4.5 min each on 16 vCPUs (Intel Xeon).", "PBEsol+U single point, 2 runs (12 atoms, 12 k-points, spin-polarised): 7 to 9 s each on 4 vCPUs (Intel Xeon).", "PBEsol+U search for the lowest filling of the orbitals (12 atoms, 12 k-points, spin-polarised, light settings): 91 s on 4 vCPUs (Intel Xeon).", "r²SCAN+rVV10 single point with independent-particle optics, 2 runs (12 atoms, 288 k-points, spin-polarised): 92 s (1 k-point for the optics, 29 empty bands) and 5.7 min (51 empty bands, k·p interpolation between the k-points) on 16 vCPUs (Intel Xeon).", "Together these used 4.3 vCPU-hours."]}}